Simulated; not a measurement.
{"formula": "Sr2ZnWO6", "space_group": "I4/m", "property": "Seebeck coefficient against doping and temperature", "of": {"carriers": "electrons"}, "method": {"name": "Boltzmann equation at a constant relaxation time, on HSE06's bands with spin–orbit coupling, as our own script fitted them to its levels and r²SCAN's", "program": "The DFT code and BoltzTraP2 26.3.1"}, "notes": ["BoltzTraP2 interpolated the bands from 373 k-points that symmetry leaves distinct, and misses further points near the edges by about 2 meV.", "Each mass is that of one parabolic band with as many electrons and the same conductivity or Seebeck coefficient.", "The values without an axis are for grains of all orientations side by side.", "While one sign of carrier conducts, the coefficient depends on how the relaxation time changes with energy, and not on its length. The second set of values has scattering in proportion to the density of states, which in doped crystals missed measurements by more, nearly always falling short, and sometimes had the wrong sign.", "Doping only moves the Fermi level in the static crystal's bands, which is crude at 10²¹ per cm³. Phonon drag and polarons are left out, and whether the crystal can be so doped or so heated isn't calculated.", "The remaining notes are on the crystal's structure and ground state.", "In a wide-gap oxide of Ti, V, Nb, Ta, Mo or W, the gap in r²SCAN is typically 0 to 15% below the measured edge of absorption, by our tests."], "caution": "Some of these results are doubtful; see the notes after them.", "structure": {"cell": {"a": 5.575, "c": 8.031}, "sites": [["Sr", "4d", 0, 0.5, 0.25], ["Zn", "2a", 0, 0, 0], ["W", "2b", 0, 0, 0.5], ["O", "4e", 0, 0, 0.2609], ["O", "8h", 0.2187, 0.3024, 0]], "relaxed_in": "r²SCAN", "starting_structure": "a calculated one from the Materials Project"}, "values": {"net_doping_per_cm3": [1e+18, 1e+19, 1e+20, 1e+21], "seebeck_coefficient_microvolt_per_K": {"300 K": [-689, -491, -296, -130], "600 K": [-784, -586, -389, -198], "900 K": [-825, -627, -428, -232]}, "seebeck_coefficient_with_scattering_by_density_of_states_microvolt_per_K": {"300 K": [-612, -414, -221, -59], "600 K": [-713, -515, -318, -132], "900 K": [-772, -574, -376, -184]}, "seebeck_coefficient_by_axis_microvolt_per_K": {"a": {"300 K": [-688, -490, -296, -132], "600 K": [-790, -592, -395, -206], "900 K": [-833, -634, -436, -240]}, "c": {"300 K": [-690, -492, -297, -128], "600 K": [-778, -580, -382, -190], "900 K": [-817, -618, -420, -223]}}, "conductivity_over_relaxation_time_1e18_per_ohm_m_s": {"300 K": [0.013, 0.13, 1.2, 11], "600 K": [0.0087, 0.087, 0.86, 7.8], "900 K": [0.0064, 0.064, 0.63, 5.9]}, "conductivity_over_relaxation_time_by_axis_1e18_per_ohm_m_s": {"a": {"300 K": [0.0093, 0.093, 0.91, 7.8], "600 K": [0.0066, 0.066, 0.65, 5.9], "900 K": [0.0049, 0.049, 0.49, 4.6]}, "c": {"300 K": [0.019, 0.19, 1.9, 16], "600 K": [0.013, 0.13, 1.3, 12], "900 K": [0.0092, 0.092, 0.91, 8.4]}}, "fermi_level_above_the_conduction_band_bottom_eV": {"300 K": [-0.14, -0.08, -0.02, 0.06], "600 K": [-0.35, -0.23, -0.11, 0.02], "900 K": [-0.59, -0.41, -0.23, -0.04]}, "conductivity_mass_in_electron_masses": {"300 K": [2.2, 2.2, 2.3, 2.6], "600 K": [3.2, 3.2, 3.3, 3.6], "900 K": [4.4, 4.4, 4.5, 4.8]}, "seebeck_mass_in_electron_masses": {"300 K": [4.5, 4.5, 4.6, 5.0], "600 K": [4.8, 4.8, 4.8, 4.7], "900 K": [4.3, 4.3, 4.3, 4.2]}, "highest_power_factor_over_relaxation_time_1e10_W_per_m_K2_s": {"300 K": 18, "600 K": 31, "900 K": 32}, "doping_at_that_power_factor_per_cm3": {"300 K": 8e+20, "600 K": 1e+21, "900 K": 1e+21}, "seebeck_coefficient_at_that_power_factor_microvolt_per_K": {"300 K": -142, "600 K": -198, "900 K": -232}, "gap_of_these_bands_eV": 4.51}, "ground_state": {"method": "r²SCAN", "program": "dft", "energy_above_hull_meV_per_atom": 0, "magnetic_order": "none"}, "notes_on_the_results": {"notes": ["The bands are r²SCAN's, corrected by a fit to HSE06's own levels at 56 k-points. Near the edges the fit misses a point that is left out of it by about 8 meV, on average.", "The bands have a gap of 4.51 eV, against a gap of 3.33 eV in r²SCAN with spin–orbit coupling.", "Within 0.3 eV of their bottom, the conduction bands have minima at the zone-boundary point k = (0.5, 0.5, 0) (2 valleys), at the zone-boundary point k = (0, 0, 1) (one valley, 0.11 eV higher) and at Γ (one valley, 0.15 eV higher). Here k is in the reciprocal axes of the conventional cell. Near the valence band's top the fit misses one of HSE06's own levels by 46 meV. Valleys with a barrier of under 15 meV between them count as one.", "The highest power factor is sought among the dopings of 10¹⁷ to 10²¹ per cm³ that give the coefficient the carriers' own sign, and leave the Fermi level within 0.5 eV of the gap. At 600 and 900 K it is still rising at one of those limits."], "on_the_method": {"known_error": "In our only tests with gaps over 1 eV in r²SCAN, on three oxides and TiCoSb, whose gaps reach 2.2 eV, it fell short of all 14 measured coefficients, typically by a third."}}, "run_times": {"this_property": ["r²SCAN+SOC single point with band energies, 4 runs (10 atoms, 4×4×4 k-mesh): from 10 s (bands at 48 k-points) to 26 s (bands at 139 k-points) on 16 vCPUs (AMD EPYC), summing to 80 s.", "r²SCAN+SOC single point with band energies, 2 runs (10 atoms, 4×4×4 k-mesh): 13 s (bands at 14 k-points) and 14 s (bands at 12 k-points) on 4 vCPUs (AMD EPYC).", "Gaussian-process model of a hybrid's correction to the bands, 4 runs: 2 s each on 4 vCPUs, summing to 8 s.", "HSE06+SOC single point with band energies, 3 runs (10 atoms, 4×4×4 k-mesh, light settings): from 62 s to 75 s (both of those: bands at 12 k-points) on 16 vCPUs (AMD EPYC), summing to 3.5 min.", "BoltzTraP2, band interpolation and Boltzmann transport (10 atoms, 10 bands, 373 irreducible k-points): 8 s on 4 vCPUs (AMD EPYC).", "BoltzTraP2, band interpolation and search for valleys (10 atoms, 10 bands, 373 irreducible k-points): 4 s on 4 vCPUs (AMD EPYC).", "Together these used 80 vCPU-minutes."]}}